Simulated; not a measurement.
{"formula": "Sc2Ni3", "space_group": "Immm", "property": "electric field gradients and quadrupole couplings", "method": {"name": "r²SCAN", "program": "our DFT code", "known_error": "In our tests on 74 crystals, 83 quadrupole couplings of various elements lay typically 10% from the measured ones, and within 25% four times in five, though small ones can be far off."}, "notes": ["The gradients are for atoms at rest. Vzz is the tensor's principal value of largest size. A coupling is the size of eQVzz/h, for the isotope's tabulated quadrupole moment Q (Stone, IAEA, INDC(NDS)-0833, 2021). A site's number counts its element's sites in the structure's order."], "caution": "Some of these results are doubtful; see the notes after them.", "structure": {"cell": {"a": 4.009, "b": 4.948, "c": 7.507}, "sites": [["Sc", "4i", 0, 0, 0.2983], ["Ni", "2b", 0, 0.5, 0.5], ["Ni", "4g", 0, 0.2632, 0]], "relaxed_in": "r²SCAN", "starting_structure": "a calculated one from the Alexandria database"}, "values": {"sites": {"Sc": {"Vzz_1e21_V_per_m2": -2.4, "asymmetry": 0.36, "Vzz_axis": "along c", "isotope": "45Sc", "quadrupole_coupling_size_MHz": 12.8, "highest_NQR_line_MHz": 2.7}, "Ni1": {"Vzz_1e21_V_per_m2": 2.84, "asymmetry": 0.19, "isotope": "61Ni", "quadrupole_coupling_size_MHz": 11.1, "highest_NQR_line_MHz": 5.59}, "Ni2": {"Vzz_1e21_V_per_m2": 5.87, "asymmetry": 0.19, "isotope": "61Ni", "quadrupole_coupling_size_MHz": 23.0, "highest_NQR_line_MHz": 11.6}}}, "ground_state": {"method": "r²SCAN", "program": "our DFT code", "energy_above_hull_meV_per_atom": 56, "magnetic_order": "none"}, "notes_on_the_results": {"notes": ["The gradient at Ni1 and Ni2 is less sure than the known error says. In our repeats of gradients over 0.3 × 10²¹ V/m² that passed our other checks, our DFT code's and VASP's sizes differed by over a quarter at 17 of 48 sites of Ni and 12 of 44 of Ir, against 4% of all others.", "At Ni1 and Ni2, a coarser mesh of k-points may change the gradient by up to a quarter, or by 0.04 × 10²¹ V/m² where it is small.", "The remaining notes are on the crystal's structure and ground state.", "Another structure of this formula, one from Alexandria in space group Cmce, lies 5 meV per atom below the crystal."]}, "run_times": {"this_property": ["Our DFT code, r²SCAN single point with electric field gradients (5 atoms, 5,600 k-points): 22 s on 16 vCPUs (Intel Xeon).", "Our DFT code, r²SCAN single point with electric field gradients (5 atoms, 3,072 k-points): 52 s on 4 vCPUs (Intel Xeon).", "Together these used 9.3 vCPU-minutes."]}}